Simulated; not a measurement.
{"formula": "InWO4", "space_group": "P2_1/c", "property": "relaxed structure and formation energy", "method": {"name": "r²SCAN+U (U = 3 eV on W)", "program": "dft", "known_error": "On oxides and halides with a U in our tests, it missed measured formation enthalpies by 0.03 eV per atom and volumes by 1% on average. Its competing phases and elements may have used any of our builds. Put on one zero, their energies agreed within 0.13 meV per atom in nine of ten, but about one magnetic run in fifty ended in another state."}, "notes": ["A learned potential took the relaxation's first steps, and DFT finished it. No distortion of lower symmetry was looked for, except any that an order of spins or orbitals brings, so the crystal may be unstable against one.", "The values with spin–orbit coupling rest on a further run, with no atom moved and the spins started along c. All the others leave it out.", "The hull is built from a list of measured and predicted phases of these elements, in the same method. Most of those were relaxed by a learned potential and then loosely by DFT, which in a few left the potential's cell as it was.", "The energies of the metals with a U, and of O₂, F₂ and Cl₂, each have a shift that is fitted to measured formation enthalpies.", "A label such as O1 counts that element's sites, in the structure's order.", "The formation energy is relative to tetragonal In, W's fitted energy and O₂'s fitted energy.", "Its gap is called direct or indirect in the zone of the magnetic cell, which is twice as large as the crystal's primitive cell and folds its bands.", "The formation energy isn't corrected for spin–orbit coupling.", "The gap in r²SCAN+U may be too narrow, but a U on Mo or W can also open a gap in a crystal that is really a metal.", "The magnetic orders were compared without spin–orbit coupling, which is strong on W, and can change which is lowest.", "r²SCAN+U can choose the wrong magnetic order, or give one to a crystal that really has none.", "A U can give moments to a compound with one d electron that really has none, as it does the metal SrVO₃, and VO₂, whose ions really pair."], "caution": "Some of these results are doubtful; see the notes after them.", "structure": {"cell": {"a": 5.777, "b": 4.72, "c": 5.68, "beta": 110.22}, "sites": [["In", "2a", 0, 0, 0], ["W", "2d", 0.5, 0, 0.5], ["O", "4e", 0.1691, 0.1672, 0.3682], ["O", "4e", 0.3725, 0.7176, 0.6731]], "relaxed_in": "r²SCAN+U (U = 3 eV on W)", "before_relaxation": {"source": "a calculated one from the Alexandria database", "space_group": "P2_1/c", "cell": {"a": 5.88, "b": 4.821, "c": 5.753, "beta": 110.43}, "sites": [["In", "2a", 0, 0, 0], ["W", "2d", 0.5, 0, 0.5], ["O", "4e", 0.1688, 0.17, 0.3657], ["O", "4e", 0.3716, 0.7157, 0.6714]]}}, "values": {"formation_energy_eV_per_atom": -2.043, "energy_above_hull_meV_per_atom": 38, "band_gap_eV": 0.94, "gap_is_direct": false, "least_direct_gap_eV": 1.3, "density_g_per_cm3": 8.29, "volume_Å3_per_atom": 12.11, "magnetic_order": "antiferromagnetic", "kind_of_order_is_decided_in_this_method": true, "net_moment_μB_per_formula_unit": 0.0, "band_gap_with_spin_orbit_eV": 0.93, "dimensions_of_bonding": 3, "is_polar": false, "nearest_neighbours_Å": {"W–O": 1.95, "In–O": 2.12}, "neighbours": {"In": "6 O (2 at 2.12, 2 at 2.13 and 2 at 2.28 Å) [InO₆ octahedron, angles 72 to 108°]", "W": "6 O (2 at 1.95, 2 at 1.96 and 2 at 2.03 Å) [WO₆ octahedron, angles 82 to 98°]", "O1": "1 W at 1.96 Å and 2 In at 2.12 and 2.13 Å", "O2": "2 W at 1.95 and 2.03 Å (137° apart) and 1 In at 2.28 Å"}, "shortest_distances_of_other_pairs_Å": {"In–W": 3.28, "In–In": 3.69, "W–W": 3.69}, "lowest_mixture_of_other_formulas": [{"formula": "In2O3", "space_group": "Ia-3", "share_of_atoms": 0.417, "formation_energy_eV_per_atom": -1.94, "structure_is_from": "the Materials Project"}, {"formula": "W17O47", "space_group": "P2/m", "share_of_atoms": 0.41, "formation_energy_eV_per_atom": -2.182, "structure_is_from": "the Materials Project"}, {"formula": "WO2", "space_group": "P4_2/mnm", "share_of_atoms": 0.173, "formation_energy_eV_per_atom": -1.988, "structure_is_from": "the Materials Project"}], "energy_above_that_mixture_meV_per_atom": 4}, "notes_on_the_results": {"notes": ["Through its 6 O, In shares edges with 2 W, and corners with 4 In (In–O–In 121°) and 4 W. Through its 6 O, W shares edges with 2 In, and corners with 4 In and 4 W (W–O–W 137°).", "The crystal lies 38 meV per atom above another structure of this formula, one built by analogy with a form of AlWO₄, in space group Cmmm. That structure has a formation energy of −2.081 eV per atom and 12.1 Å³ per atom, and is listed with 6 atoms in its primitive cell. On its own mesh of k-points, that structure's gap is 2.1 eV in r²SCAN+U (a full calculation may find another magnetic order, and a gap that differs by about 1 eV).", "Occupations of the d shells' natural orbitals, out of 1 for each spin, with U = 3 eV on W: W, majority 0.95, 0.39, 0.35, 0.30 × 2 and minority 0.36, 0.34, 0.27, 0.23, 0.16.", "The electrons with a U may settle in several states, and this is the lowest that a search found in this cell."]}, "run_times": {"relaxation_and_ground_state": ["The learned potential PET-MAD, first guess at the structure, which DFT may not use (12 atoms): 17 s on 4 vCPUs (Intel Xeon).", "r²SCAN+U single point, 11 runs: from 9 s (12 atoms, 90 k-points, light settings) to 17 s (12 atoms, 64 k-points, spin-polarised) on 4 vCPUs (AMD EPYC), summing to 2.3 min.", "r²SCAN+U single point, 11 runs (spin-polarised): from 6 s (24 atoms, 48 k-points, light settings) to 17 s (12 atoms, 256 k-points) on 16 vCPUs (AMD EPYC), summing to 1.9 min.", "r²SCAN+U search for the lowest filling of the orbitals, 2 runs (spin-polarised, light settings): 16 s (24 atoms, 8 k-points) and 1.9 min (12 atoms, 3×3×3 k-mesh) on 4 vCPUs (AMD EPYC).", "r²SCAN+U relaxation, 2 runs (spin-polarised): 13 s (12 atoms, 120 k-points, 7 steps) and 21 s (24 atoms, 128 k-points, 4 steps) on 16 vCPUs (AMD EPYC).", "r²SCAN+U single point with band energies, 4 runs (24 atoms, spin-polarised): from 13 s (48 k-points, bands at 15 k-points) to 58 s (128 k-points, bands at 121 k-points) on 16 vCPUs (AMD EPYC), summing to 1.7 min.", "r²SCAN+U+SOC single point with band energies (24 atoms, 48 k-points, bands at 15 k-points): 2.8 min on 16 vCPUs (AMD EPYC).", "Together these used 2.2 vCPU-hours."]}}